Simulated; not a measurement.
{"step": "Ru(tmm)* → Ru* + tmm*", "abbreviations": {"tmm": "trimethylenemethane, C4H6"}, "face": "RuAl(100)", "about": "Part of a network of reactions for the thermal atomic layer deposition of RuAl on itself. The slab was cut from the crystal at rev-vdW-DF2's lattice (a = 2.993 Å), and is 8.8 Å thick, with its lowest 57% of atoms held and Al outermost. In rev-vdW-DF2 it had the lowest surface energy of 8 endings of 5 low-index faces that aren't polar, each in its smallest cell, at chemical potentials midway between those of the film's equilibria with its two neighbouring solids. In rev-vdW-DF2's tests of this slab with Cl, CO and an adatom, a finer k-mesh than the energies' moved an energy of adsorption by up to 0.02 eV (0.9%), a wider cell (where the site was the same) by 0.02 eV (0.9%), and more held layers by 0.02 eV (1.2%), where the percentages are of those energies' mean size.", "method": "Plane-wave PAW DFT in our DFT code. rev-vdW-DF2 made the structures and vibrations, from starts that learned potentials proposed, and r²SCAN+rVV10, optB88-vdW and RPBE are single points on those structures. optB88-vdW is close kin to rev-vdW-DF2, so their agreement shows little, and RPBE has no dispersion, so it binds large fragments too weakly. A star marks what is adsorbed. Each fragment is alone in its cell on a clean face, where a film that grows is crowded and rough. Energies are electronic, with no zero-point energy unless they say so. The slab is Al48Ru36, with its lowest 48 atoms held, in a cell of 1.07 nm² by 25 Å, with a dipole correction. Its k-mesh is 2×2 shifted for structures and 3×3 for energies, which are extrapolated from a Gaussian smearing of 0.2 eV. Each energy had a search for lower electronic states. rev-vdW-DF2's also tested for a magnet, and the other methods have spin only where it found one. Wavenumbers are with the slab held still, so by the reduced mass the stretch of a bond to one of its atoms is too low, by up to about half where that atom is much the lighter. Reactants and products are each at their lowest found, and apart, from runs that aren't among those timed here. Atoms count as bonded within 1.22 times the sum of their covalent radii plus 0.1 Å, and hollows of different stacking aren't told apart.", "search": "The learned potential PET-MAD began 64 scans, and refined the lowest, which it also tried at 24 other places. Another learned potential climbed from 32 copies of the lowest tops. DFT tried 1 of the lowest paths, and a lower one may exist. Moves between sites and conformers are taken to be faster than the step. One calculator jumped between all these structures, which is the likely cause of any warning on its trajectory's energy.", "known_errors": ["Against 15 barriers of small molecules on Ru, Rh, Ir and NiAl, derived from measurements (three are those of functionals that match molecular beams, one of them RPBE), the mean absolute error was 0.41 eV (46% of the mean size) in rev-vdW-DF2, 0.50 (55%) in r²SCAN+rVV10, 0.35 (39%) in optB88-vdW and 0.16 (18%) in RPBE. On average rev-vdW-DF2 put the 7 from the gas 0.56 eV (77%) too low, the 5 splittings on the surface 0.29 eV (31%) too low and the 3 recombinations 0.28 eV (22%) too high. In rev-vdW-DF2, 29 differences between them of over 0.2 eV (0.87 on average) were 58% off, and 86% had the right sign. So rev-vdW-DF2 missed our pass mark (0.2 eV and 25%, with differences under 50% off and 85% right in sign). RPBE met it. Trends between faces are barely tested. No measured case had a halogen, a precursor or a large ligand, or was on Mo or a silicide.", "In all 26 whole reactions that were checked against tabulated enthalpies (of metal halides, carbonyls and RuO₄), all four methods put the way from the gaseous precursor to the film too far uphill, by a mean 1.6 to 1.9 eV a molecule (47% to 57% of the mean size). Their spread doesn't show this error, and how it's shared among the steps is unknown.", "A random 162 steps were searched again on PET-MAD alone, about three times as hard and from another seed. In rev-vdW-DF2 its top was over 0.1 eV lower (about 14% of a typical barrier) in 24, and that much higher in 11. Only 10 of the lower ones were converged saddles that lead to the products, and those were at most 0.5 eV lower.", "As a test of the program alone, VASP made r²SCAN+rVV10 single points on the same structures for 1099 steps of smaller fragments without spin. Its barriers differed from our DFT code's by a mean 0.004 eV (0.6% of their mean size), and by at most 0.03."], "outcome": "The top is a saddle that was converged on DFT's forces, with a negative curvature along its mode. DFT relaxations from its two sides gave the structures before and after it. Those could stop at 0.05 eV/Å, so either may be a shelf and no true minimum.", "top_above_the_reactants_eV": {"rev-vdW-DF2": 1.64, "r²SCAN+rVV10": 1.86, "optB88-vdW": 1.46, "RPBE": 1.68, "range": "0.40 eV, 24% of their mean size (0.40 eV without RPBE)"}, "reaction_energy_eV": {"rev-vdW-DF2": 0.1, "r²SCAN+rVV10": 0.43, "optB88-vdW": -0.08, "RPBE": 0.01, "range": "0.51 eV, 329% of their mean size (0.51 eV without RPBE)", "signs": "differ"}, "rates": {"about": "By transition-state theory, at kT/h over the highest in free energy of the top and the two sides, with no tunnelling, diffusion or count of equivalent paths. Where two fragments meet, a constant is per site, and is to be multiplied by both coverages. The adsorbate's atoms vibrate harmonically on a rigid slab, with imaginary modes and those under 50 cm⁻¹ raised to that, which understates the entropy of what is loosely bound.", "°C": [200, 300, 400], "forward": {"rev-vdW-DF2_zero_point_change_to_the_top_eV": -0.07, "rev-vdW-DF2_prefactor_over_the_top_at_300_°C_per_s": "4.6e+11", "log10_rate_constant_per_s": {"rev-vdW-DF2": [-5.1, -2.2, -0.1], "r²SCAN+rVV10": [-7.4, -4.1, -1.7], "optB88-vdW": [-3.2, -0.6, 1.3], "RPBE": [-5.5, -2.5, -0.4], "range": [4.2, 3.5, 3.0], "range_without_RPBE": [4.2, 3.5, 3.0]}}, "backward": {"rev-vdW-DF2_zero_point_change_to_the_top_eV": -0.03, "rev-vdW-DF2_prefactor_over_the_top_at_300_°C_per_s": "3.1e+12", "log10_rate_constant_per_s": {"rev-vdW-DF2": [-3.6, -0.7, 1.2], "r²SCAN+rVV10": [-2.4, 0.2, 2.0], "optB88-vdW": [-3.6, -0.8, 1.2], "RPBE": [-5.0, -1.9, 0.2], "range": [2.6, 2.1, 1.8], "range_without_RPBE": [1.2, 1.0, 0.8]}}}, "in_rev-vdW-DF2": {"apart": {"Ru(tmm)*": "Ru to 4 Al and 1 Ru", "Ru*": "Ru to 4 Al and 1 Ru", "tmm*": "C to 1 Al (×3)"}, "along_the_path": {"before": {"eV_against_the_top_on_the_structures_mesh": -1.73, "parting_Ru1–C2_Å": 2.19, "bonded": "Ru to 4 Al and 1 Ru; C to 1 Al (×2)"}, "top": {"eV_against_the_top_on_the_structures_mesh": 0.0, "parting_Ru1–C2_Å": 3.27, "bonded": "Ru to 2 Al and 1 Ru; C to 1 Al (×3)"}, "after": {"eV_against_the_top_on_the_structures_mesh": -1.55, "parting_Ru1–C2_Å": 4.8, "bonded": "Ru to 4 Al and 1 Ru; C to 1 Al (×3)"}}, "at_the_top": {"bonds_to_the_slab_Å": {"Ru1–Al(s)": [2.27, 2.29], "Ru1–Ru(s)": [3.11], "C2–Al(s)": [2.14], "C6–Al(s)": [2.16], "C9–Al(s)": [2.17]}, "own_bonds_Å": {"C2–C5": 1.43, "C5–C6": 1.45, "C5–C9": 1.45}, "bader_charge_e": -2.78, "bader_charges_e": {"Ru1": -1.21, "C2": -0.49, "C5": -0.01, "C6": -0.52, "C9": -0.52}, "work_function_eV": {"clean": 3.36, "with_it": 3.66}, "d_band_centre_of_the_bonded_atoms_when_clean_eV": -1.24, "largest_move_of_a_slab_atom_Å": 0.3, "wavenumbers_cm-1": "75i 120 131 134 177 185 296 332 338 422 446 580 630 667 685 785 821 874 959 971 1016 1032 1288 1304 1417 1421 1432 2803 2942 2959 3006 3021 3026", "structure_Å": "Ru1 0.00 0.00 1.58; C2 0.48 3.16 2.29; H3 -0.24 3.90 2.64; H4 0.20 2.13 2.60; C5 1.87 3.49 2.38; C6 2.83 2.40 2.28; H7 3.86 2.68 2.54; H8 2.52 1.51 2.84; C9 2.25 4.89 2.30; H10 3.28 5.09 2.62; H11 1.55 5.55 2.82; Ru(s) 0.82 1.13 -1.19; Al(s) -1.43 0.86 0.03; Al(s) 1.41 -1.02 0.09; Al(s) 0.35 3.18 0.16; Al(s) 2.87 1.67 0.24; Al(s) 2.13 5.59 0.26"}}, "run_times": ["a search for a fragment's poses with the learned potential PET-MAD (95 atoms): 488 s on 16 vCPUs (AMD EPYC).", "a search for a step's saddles with the learned potential PET-MAD (95 atoms): 2,692 s on 16 vCPUs (AMD EPYC).", "rev-vdW-DF2 search for a saddle and its ends in our DFT code, with the learned potential PET-MAD choosing the steps, 2 runs (95 atoms): 482 to 1,202 s each on 16 vCPUs (AMD EPYC).", "rev-vdW-DF2 relaxation of a slab in our DFT code (84 atoms): 28 s on 16 vCPUs (AMD EPYC).", "rev-vdW-DF2 single point on a slab in our DFT code, with a search for lower electronic states, 3 runs (84 to 95 atoms): 19 to 470 s each on 16 vCPUs (AMD EPYC).", "r²SCAN+rVV10 single point on a slab in our DFT code, with a search for lower electronic states, 2 runs (84 to 95 atoms): 89 to 189 s each on 16 vCPUs (AMD EPYC).", "optB88-vdW single point on a slab in our DFT code, with a search for lower electronic states, 2 runs (84 to 95 atoms): 42 to 53 s each on 16 vCPUs (AMD EPYC).", "RPBE single point on a slab in our DFT code, with a search for lower electronic states, 2 runs (84 to 95 atoms): 21 to 37 s each on 16 vCPUs (AMD EPYC).", "searches for saddles and their ends with a learned potential, and not DFT (95 atoms): 14 s on one shared H100.", "rev-vdW-DF2 force constants of an adsorbate by finite differences in our DFT code, 2 runs (95 atoms): 419 to 486 s each on 16 vCPUs (AMD EPYC)."]}